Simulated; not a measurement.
{"formula": "GdNb2N4", "space_group": "Cmcm", "property": "band gap", "method": {"name": "HSE06, without phonons or spin–orbit coupling", "program": "dft", "known_error": "In our tests HSE06 left no gap in two magnets that are measured to have one of about 1 eV or more."}, "notes": ["The calculation keeps the crystal's symmetry, so it could miss a gap that needs orbitals or charges to order, or atoms to pair.", "The remaining notes are on the crystal's structure and ground state.", "r²SCAN can choose the wrong magnetic order in a metal."], "caution": "The crystal's structure or ground state is in some doubt; see the notes after the results.", "structure": {"cell": {"a": 3.14, "b": 10.227, "c": 10.352}, "sites": [["Gd", "4c", 0, 0.1151, 0.25], ["Nb", "8f", 0, 0.3706, 0.0668], ["N", "4a", 0, 0, 0], ["N", "4c", 0, 0.4396, 0.25], ["N", "8f", 0, 0.2678, 0.6115]], "relaxed_in": "r²SCAN", "starting_structure": "a guess, made by putting other elements into another crystal's structure, and relaxing or resizing it with learned potentials"}, "values": {"band_gap_eV": 0.0}, "ground_state": {"method": "r²SCAN", "program": "dft", "energy_above_hull_meV_per_atom": 0, "band_gap_eV": 0.0, "magnetic_order": "ferromagnetic", "kind_of_order_is_decided_in_this_method": false}, "notes_on_the_results": {"notes": ["Neither spin has a gap at the Fermi level in HSE06.", "The remaining notes are on the crystal's structure and ground state.", "The magnetic order is undecided, since the lowest states are too close to rank with confidence."]}, "run_times": {"this_property": ["HSE06 single point with band energies, 2 runs (14 atoms, 96 k-points, bands at 6 k-points, spin-polarised): 97 s to 2.1 min each on 16 vCPUs (Intel Xeon).", "PBEsol+U single point, 2 runs (14 atoms, 20 k-points, spin-polarised): 10 to 12 s each on 4 vCPUs (Intel Xeon).", "PBEsol+U search for the lowest filling of the orbitals (14 atoms, 20 k-points, spin-polarised, light settings): 33 s on 4 vCPUs (Intel Xeon).", "Together these used 63 vCPU-minutes."]}}